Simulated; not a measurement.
{"reaction": "MoO2Cl2 → MoOCl2 + O", "what": "Loss of O from dichlorodioxomolybdenum as an atom, in the gas", "about": "Each species is calculated as one uncharged molecule in vacuum, in its lowest form found, whatever its form in a real solid, liquid or vapour. Molecules are chosen to fill series, and some have never been made.", "series": ["Loss of O from MO2Cl2 as an atom, in the gas", "Loss of O from MoO2Z2 as an atom, in the gas"], "method": {"program": "The DFT code, in Gaussian basis sets, with all electrons and scalar relativity (X2C).", "structures": "Shapes, conformers and spins were searched with the learned potential OrbMol-v2. The lowest few of each spin were then relaxed in PBE0-D3(BJ), which also gave the harmonic vibrations. That used x2c-TZVPPall on C and H, and the energies' basis on other atoms.", "energies": "Single points on those structures, each with a search for lower electronic states, in x2c-TZVPPall (quadruple zeta from K on) with added diffuse functions, and with no counterpoise correction. Open shells are unrestricted, and so is a singlet where that lowers it. Each species has the spin that is lowest in ωB97M-V, which is the main method. ωB97M(2) is a double hybrid. Its second-order term can fail badly for a partly filled d shell, above all in the first row.", "CCSD(T)": "On restricted Hartree–Fock orbitals, in x2c-TZVPPall, plus MP2's change on going to x2c-QZVPPall with added diffuse functions. Hf to Hg instead have cc-pwCVTZ-PP and cc-pwCVQZ-PP, with core potentials. The valence is correlated, with any shells just under it, and the rest is frozen. It isn't extrapolated to a complete basis.", "thermal_terms": "An ideal gas at 1 bar, of rigid rotors with PBE0-D3(BJ)'s unscaled harmonic vibrations. The entropy of modes under about 100 cm⁻¹ is damped by Grimme's formula. Only one conformer counts, so entropies and free energies of floppy molecules are rough. All the methods share these terms, and the spin–orbit shift.", "charges_and_bond_orders": "Intrinsic charges and spin populations come from the DFT code's own form of intrinsic atomic orbitals, and bond orders are Wiberg–Mayer indices in similar orbitals.", "spin_orbit_coupling": "Its shift is that of self-consistent two-component PBE0, in a triple-zeta basis with spin–orbit core potentials on heavy atoms. A light degenerate radical has its first-order lowering instead, and a free F, Cl or Br atom has its hydride's shift plus that lowering (an atom's from the DFT code's built-in PBE atom)."}, "check_against_measurements": "This reaction counts as unchecked, as the check had too few cases like it. On 30 measured transition metals' bond enthalpies (nearly all to F, Cl or methyl, and none of them to Zr or Hf), ωB97M-V is off by a mean of 18 kJ/mol (4.8%), and passes the marks that were set beforehand.", "check_of_the_search": "Of 139 random reactions that were searched again, with 2.5 times the effort and other random starts, 0 of 263 species and 2 of 32 saddles came out over 4 kJ/mol lower. The largest fall in a barrier was 41 kJ/mol (13%). The reaction enthalpies moved by a mean of 0.1 kJ/mol (0.04%). That leaves out 1 whose repeat hadn't ended.", "doubts": ["Some of these results are doubtful; see the notes after them."], "products_less_reactants": {"enthalpy_at_298_K_kJ_per_mol": {"ωB97M-V": 561.7, "PBE0-D3(BJ)": 571.6, "r²SCAN-D4": 624.8, "ωB97M(2)": 609.4, "CCSD(T)": 589.6}, "agreement": "The 5 values agree on its sign. They span 63 kJ/mol, or 11% of ωB97M-V's.", "its_parts_kJ_per_mol": {"ωB97M-V electronic energy": 568.8, "spin–orbit shift": -1.2, "PBE0-D3(BJ) zero-point energy": -10.8, "heating to 298 K": 5.0}, "PBE0-D3(BJ)_entropy_at_298_K_J_per_mol_K": 160, "ωB97M-V_Gibbs_energy_at_1_bar_kJ_per_mol": {"298 K": 514, "500 K": 482, "700 K": 450}, "D3(BJ)_dispersion's_part_of_PBE0's_value_kJ_per_mol": 4.4}, "the_broken_bond_in_PBE0-D3(BJ)": {"ligand": "O", "distances_Å": {"Mo–O": 1.66}, "bond_order": 1.88, "relaxed_force_constant_N_per_m": 878, "ligand's_intrinsic_charge_e": -0.46, "ligand's_Bader_charge_e": -0.75, "electronic_energy_to_part_the_unrelaxed_fragments_kJ_per_mol": 625, "their_relaxation_afterwards_kJ_per_mol": {"the rest": -46, "the ligand": 0}}, "ceilings_on_the_rate": {"method": "A rough ceiling, as no path was searched: the equilibrium constant, times the rate at which the two products would rejoin if every collision of hard spheres 5 Å across did so, and at most kT/h. A barrier to rejoining, a change of spin or the need to line up makes the real rate lower, perhaps by powers of ten. It's the forward rate alone, in the high-pressure limit, so a small molecule at a reactor's pressure can be far slower, and a surface far faster. The rates aren't checked against measurements, and an error of 10 kJ/mol changes one 8-fold at 300 °C. The methods share their entropies, whose error can be tenfold too, and isn't in the spread.", "200 °C": {"log10_of_the_rate_per_s": {"ωB97M-V": -43.7, "PBE0-D3(BJ)": -44.8, "r²SCAN-D4": -50.6, "ωB97M(2)": -49.0, "CCSD(T)": -46.8}, "spread_across_methods_in_powers_of_ten": 7.0, "in_ωB97M-V": {"set_by": "the products' parting", "ΔH_kJ_per_mol": 563, "log10_of_the_prefactor_of_exp(−ΔH/RT)_per_s": 18.4}}, "300 °C": {"log10_of_the_rate_per_s": {"ωB97M-V": -32.9, "PBE0-D3(BJ)": -33.8, "r²SCAN-D4": -38.7, "ωB97M(2)": -37.3, "CCSD(T)": -35.4}, "spread_across_methods_in_powers_of_ten": 5.7, "in_ωB97M-V": {"set_by": "the products' parting", "ΔH_kJ_per_mol": 563, "log10_of_the_prefactor_of_exp(−ΔH/RT)_per_s": 18.4}}, "400 °C": {"log10_of_the_rate_per_s": {"ωB97M-V": -25.3, "PBE0-D3(BJ)": -26.1, "r²SCAN-D4": -30.2, "ωB97M(2)": -29.0, "CCSD(T)": -27.5}, "spread_across_methods_in_powers_of_ten": 4.9, "in_ωB97M-V": {"set_by": "the products' parting", "ΔH_kJ_per_mol": 563, "log10_of_the_prefactor_of_exp(−ΔH/RT)_per_s": 18.3}}}, "species": [{"species": "MoO2Cl2", "name": "dichlorodioxomolybdenum", "formula": "Cl2MoO2", "spin": "singlet", "starts_relaxed": {"by the learned potential": 16, "by DFT, until clearly higher": 3}, "in_PBE0-D3(BJ)": {"bonds_to_the_centre": [{"ligand": "O", "count": 2, "distances_Å": {"Mo–O": 1.66}, "bond_order": 1.88, "relaxed_force_constant_N_per_m": 878, "ligand's_intrinsic_charge_e": -0.46}, {"ligand": "Cl", "count": 2, "distances_Å": {"Mo–Cl": 2.246}, "bond_order": 0.85, "relaxed_force_constant_N_per_m": 282, "ligand's_intrinsic_charge_e": -0.33}], "angles_degrees": {"Cl–Mo–Cl": [111], "Cl–Mo–O": [110], "O–Mo–O": [107]}, "centre's_charge_e": {"intrinsic": 1.57, "Bader": 2.49}, "dipole_moment_D": 1.17, "highest_filled_level_eV": -9.98, "orbital_gap_eV": 6.18, "zero_point_energy_kJ_per_mol": 24.6, "entropy_at_298_K_J_per_mol_K": 338, "strongest_harmonic_infrared_bands_[cm⁻¹,km/mol]": [[243, 3], [447, 30], [462, 118], [1036, 182], [1073, 121]], "atoms_Å": "Mo 0.000 0.000 0.000; O -0.266 -1.165 -1.152; O -1.480 0.655 0.369; Cl 0.886 -0.942 1.836; Cl 1.343 1.594 -0.836"}}, {"species": "MoOCl2", "name": "dichlorooxomolybdenum", "formula": "Cl2MoO", "spin": "triplet", "⟨S²⟩_in_ωB97M-V": 2.014, "spins_tried": ["singlet", "triplet"], "electronic_energies_of_other_low_spins_over_this_one_kJ_per_mol": {"broken-symmetry singlet (a mixture of spins, with ⟨S²⟩ = 0.89 in ωB97M-V)": {"ωB97M-V": 25.7, "PBE0-D3(BJ)": 27.3, "r²SCAN-D4": 17.3, "ωB97M(2)": 27.6}}, "starts_relaxed": {"by the learned potential": 34, "by DFT, until clearly higher": 10}, "in_PBE0-D3(BJ)": {"bonds_to_the_centre": [{"ligand": "O", "count": 1, "distances_Å": {"Mo–O": 1.641}, "bond_order": 2.09, "relaxed_force_constant_N_per_m": 911, "ligand's_intrinsic_charge_e": -0.42}, {"ligand": "Cl", "count": 2, "distances_Å": {"Mo–Cl": 2.269}, "bond_order": 0.84, "relaxed_force_constant_N_per_m": 253, "ligand's_intrinsic_charge_e": -0.41}], "angles_degrees": {"Cl–Mo–Cl": [120], "Cl–Mo–O": [120]}, "centre's_charge_e": {"intrinsic": 1.24, "Bader": 1.89}, "centre's_intrinsic_spin_population": 2.03, "dipole_moment_D": 0.13, "highest_filled_level_eV": -7.51, "orbital_gap_eV": 4.01, "zero_point_energy_kJ_per_mol": 13.8, "entropy_at_298_K_J_per_mol_K": 337, "strongest_harmonic_infrared_bands_[cm⁻¹,km/mol]": [[112, 14], [193, 3], [389, 25], [438, 128], [1072, 194]], "atoms_Å": "Mo 0.000 0.000 0.000; O 0.372 -1.596 0.088; Cl -2.048 0.657 -0.720; Cl 1.531 1.564 0.597"}}, {"species": "O", "name": "oxygen atom", "formula": "O", "smiles": "[O]", "spin": "triplet", "⟨S²⟩_in_ωB97M-V": 2.004}], "notes_on_the_results": {"doubts": ["ωB97M-V's reaction energy is 28 kJ/mol below CCSD(T)'s 597 (both electronic), so the main value is unsure."]}, "run_times": ["search over shapes, conformers and spins, with the learned potential OrbMol-v2, 2 runs (4 to 5 atoms): 15 to 24 s each on 4 vCPUs (AMD EPYC, Intel Xeon).", "PBE0-D3(BJ) relaxations and vibrations, in the DFT code, 3 runs (1 to 5 atoms): 5 to 733 s each on 4 vCPUs (AMD EPYC, Intel Xeon).", "single points in four functionals, with PBE0's charges and bond orders, in the DFT code, 4 runs (1 to 5 atoms): 4 to 118 s each on 4 vCPUs (AMD EPYC).", "PBE0 single points without and with spin–orbit coupling, in the DFT code, 3 runs (1 to 5 atoms): 5 to 24 s each on 4 vCPUs (AMD EPYC).", "CCSD(T) in a triple-zeta basis, and MP2 in a quadruple-zeta one, in the DFT code, 2 runs (4 to 5 atoms): 23 to 71 s each on 8 vCPUs (AMD EPYC).", "CCSD(T) in a triple-zeta basis, and MP2 in a quadruple-zeta one, in the DFT code (1 atoms): 4 s on 4 vCPUs (AMD EPYC).", "PBE0-D3(BJ) single points of the two unrelaxed fragments, in the DFT code (4 atoms): 6 s on 4 vCPUs (AMD EPYC)."]}